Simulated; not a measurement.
{"formula": "SrSc2O4", "space_group": "Pnma", "property": "vacancy", "of": {"defect": "O vacancy", "site": ["O", "4c", 0.3835, 0.25, 0.5205], "charge": 0}, "method": {"name": "r²SCAN supercell, relaxed in a fixed cell", "program": "our DFT code", "known_error": "In 25 pure metals the vacancy's energy was 0.3 eV from the measured one on average and up to 1.1 eV off, and O's in twelve oxides 0.8 eV and up to 1.9; no alloy or metallic compound was checked, and of magnetic compounds only two oxides, whose O vacancies were 0.3 and 0.9 eV too high."}, "notes": ["It is in a supercell of 112 atoms that repeats every 11.6 Å.", "In the compound the chemical potential of O is at most its element's, and wherever it is lower, the vacancy costs less by as much.", "Only the neutral defect was calculated, though in a crystal with a gap a charged one may cost less.", "An element's sites are numbered in the order in which the structure lists them.", "The remaining notes are on the crystal's structure and ground state.", "The gap in r²SCAN is typically 20 to 30% too narrow, by our tests."], "caution": "The crystal's structure or ground state is in some doubt; see the notes after the results.", "structure": {"cell": {"a": 9.696, "b": 3.186, "c": 11.295}, "sites": [["Sr", "4c", 0.2447, 0.25, 0.1537], ["Sc", "4c", 0.0697, 0.25, 0.39], ["Sc", "4c", 0.0787, 0.25, 0.8939], ["O", "4c", 0.0745, 0.25, 0.5737], ["O", "4c", 0.2925, 0.25, 0.8403], ["O", "4c", 0.3835, 0.25, 0.5205], ["O", "4c", 0.4782, 0.25, 0.2834]], "relaxed_in": "r²SCAN", "starting_structure": "a calculated one from the Alexandria database"}, "values": {"formation_energy_with_its_atom_put_in_its_element_eV": 7.07, "the_same_with_no_atom_moved_eV": 7.16, "element_as": "O₂ molecules", "change_of_net_moment_muB": 0.0}, "ground_state": {"method": "r²SCAN", "program": "our DFT code", "energy_above_hull_meV_per_atom": 0, "magnetic_order": "none"}, "notes_on_the_results": {"notes": ["Of the sites that DFT relaxed, the cheapest is O3.", "Relaxing moves the nearest atoms: 3 Sc by 0.05 Å outwards; 2 Sr by 0.02 Å outwards.", "The crystal's gap in r²SCAN is 4.01 eV, and the vacancy leaves 2.0 electrons in it, about 3.2 eV above the valence band.", "A learned potential (PET-OMat) gave DFT its first guesses, and found no other low minimum by pushing the atoms around this vacancy. Also relaxed: O1, 0.01 eV higher (its largest move is Sc's 0.05 Å and its highest filled level lies about 3.2 eV above the valence band); O2, 0.17 eV higher (its largest move is Sc's 0.05 Å and its highest filled level lies about 3.0 eV above the valence band); O4, 0.18 eV higher (its largest move is Sc's 0.05 Å and its highest filled level lies about 3.3 eV above the valence band).", "The remaining notes are on the crystal's structure and ground state.", "Only estimates put some other structures of this formula higher, so one may still be lower. They rest partly on a stored DFT result in ABINIT's r²SCAN, shifted by a fit to the scale of our DFT code's r²SCAN, and partly on a structure that a learned potential relaxed, and DFT didn't."]}, "run_times": {"this_property": ["The learned potential PET-OMat, relaxations of a supercell with a vacancy (111 atoms, 4 defect positions): 53 s on 16 vCPUs (AMD EPYC).", "Our DFT code, r²SCAN relaxation in a fixed cell, 5 runs (4 k-points): from 29 s (112 atoms, 5 steps) to 54 s (111 atoms, 6 steps) on 16 vCPUs (AMD EPYC), summing to 3.6 min.", "Our DFT code, r²SCAN single point, 14 runs (111 atoms): from 21 s (4 k-points) to 72 s (4 k-points, spin-polarised) on 16 vCPUs (AMD EPYC), summing to 11 min.", "Our DFT code, r²SCAN single point, 2 runs (28 atoms): 12 s (16 k-points) and 22 s (64 k-points) on 4 vCPUs (AMD EPYC).", "Together these used 4.1 vCPU-hours.", "Its runs, timed or not, include those on the perfect crystal, but not any shared ones behind its element's energy."]}}